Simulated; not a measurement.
{"formula": "Cu3PSe4", "space_group": "I-42m", "property": "point defect", "of": {"defect": "Cr on Cu's site", "site": ["Cu", "4d", 0, 0.5, 0.25]}, "method": {"name": "HSE06 supercell at one k-point, with the atoms held where r²SCAN left them after a search in PBEsol, and corrected for its size", "program": "VASP 6.6.1, with our DFT code for the band gap and the permittivities, our DFT code for the step to the valence-band top, and pydefect 0.10.1 for the correction", "known_error": "Twelve levels of V to Ni in five semiconductors, none an oxide or halide, lay 0.2 eV too near the valence band on average and up to 0.75. Any check of this hybrid's levels against measurement, here or in the notes, used r²SCAN's step from the supercell's highest filled level to the valence-band top. None was repeated with the hybrid's own step, which is used here. That step is calculated in our DFT code, and is taken to be the same in VASP."}, "notes": ["Where Cr has a partly filled d or f shell, its levels are less sure, since its structures and spins come from semilocal functionals, and a hybrid too can misplace such a shell.", "Only the nearest neighbours are listed, so longer bonds may be left out.", "The remaining notes are on the crystal's structure and ground state.", "r²SCAN puts Cu's and Ag's filled d levels too high, so such a compound's gap is typically 0.6 to 1.1 eV too narrow, and can close."], "caution": "Some of these results are doubtful; see the notes after them.", "values": {"host_band_gap_eV": 0.95, "stable_charges": [1, 0], "transition_levels": [{"charges": "+1/0", "above_valence_band_eV": 0.49, "below_conduction_band_eV": 0.46}]}, "structure": {"cell": {"a": 5.497, "c": 10.826}, "sites": [["Cu", "2a", 0, 0, 0], ["Cu", "4d", 0, 0.5, 0.25], ["P", "2b", 0, 0, 0.5], ["Se", "8i", 0.239, 0.239, 0.3767]], "relaxed_in": "r²SCAN", "starting_structure": "a calculated one from the Open Quantum Materials Database"}, "ground_state": {"method": "r²SCAN", "program": "our DFT code", "energy_above_hull_meV_per_atom": 0, "magnetic_order": "none"}, "notes_on_the_results": {"notes": ["Charges from +3 to −3 were calculated, in a supercell of 48 atoms whose images lie 10.2 Å apart. There, at one mean-value k-point, away from Γ, VASP relaxed 42 defect structures with PBEsol, and then, with r²SCAN, the best at each charge that the defect held. A relaxation stops, often at its first step in the second functional, once it is predicted to gain under 4 meV more in the first or 8 meV in the second, and that gain is counted. One that runs out of steps may have up to 50 meV left. The size correction (after Kumagai and Oba) uses a static permittivity of 14.1 to 14.2 by axis, from our DFT code's perturbation theory with r²SCAN. That functional gives this crystal a direct gap of only 0.28 eV, so the permittivity is a rough one, from a coarse k-mesh that avoids the points of high symmetry. Of two sites it is on the one that is lowest at a charge of +3, by 0.14 eV in PBEsol. Its other charges were started only there, and on another site its levels may differ.", "VASP then ran HSE06 on four of the defect's structures and on the perfect cell, with the atoms held. Those are the states that were stable in r²SCAN or might become so, with any other spin that lay lowest in PBEsol but that neither of the two could hold, and the hybrid hasn't tested any other charge. The valence-band top is the perfect cell's highest level, moved by HSE06's own step from its k-point to the true top, and the gap of 1.0 eV is HSE06's by our DFT code. The step from the perfect cell's highest filled level to the valence-band top is 0.19 eV, by two HSE06 runs in our DFT code on r²SCAN's structures: the perfect supercell at its one k-point, and the crystal's own cell on a k-mesh. Having only one k-point shifts that level, usually downwards through the exact exchange, and counting the step from it cancels that error.", "As the Fermi level rises through the gap, the defect's charge goes from +1 to 0. (+1/0) lies 0.49 eV above the valence-band top and 0.46 eV below the conduction-band bottom. No negative state was found to be stable in the gap (though the crossing (0/−1) lies only 0.48 eV inside the conduction band).", "Counting from the valence-band top, the study from r²SCAN's energies, in the same gap, has (+1/0) at 0.65 eV.", "At a charge of +1, with four unpaired electrons and 93% of the atoms' spin on one Cr, it has 4 Se at 2.45 to 2.53 Å, where Cu had 4 Se at 2.38 Å. At a charge of 0, with five unpaired electrons and 91% of the atoms' spin on one Cr, it has 4 Se at 2.49 Å, where Cu had 4 Se at 2.38 Å.", "These further numbers aren't settled. A state at a charge of +3 isn't counted, since a carrier is held only weakly or loosely, and a distortion that wasn't calculated might trap it. If it is counted, then by HSE06's own states, at +3, +1, 0 and −1, the uncounted state at a charge of +3 misses being stable by 1.73 eV. The energy of so spread a hole depends on the cell. At its one k-point, the perfect crystal's highest filled level lies 0.19 eV below the valence-band top, and the hole gains up to 0.13 eV by exchange with itself.", "Another form of this crystal is 4 meV per atom lower, so this one may be unstable to a distortion that this supercell can't hold."]}, "run_times": {"this_property": ["Our DFT code, r²SCAN single point (8 atoms, 75 k-points): 7 s on 4 vCPUs (AMD EPYC).", "Our DFT code, HSE06 single point with band energies (8 atoms, 5×5×5 k-mesh, bands at 3 k-points): 78 s on 16 vCPUs (AMD EPYC).", "Our DFT code, HSE06 single point (8 atoms, 5×5×5 k-mesh): 36 s on 16 vCPUs (AMD EPYC).", "Our DFT code, r²SCAN single point with band energies (8 atoms, 147 k-points, bands at 4 k-points): 11 s on 4 vCPUs (AMD EPYC).", "Our DFT code, r²SCAN DFPT permittivity and Born charges with their ground state (8 atoms, 75 k-points): 13 min on 4 vCPUs (AMD EPYC).", "Our DFT code, r²SCAN DFPT Γ-point phonons with their ground state (8 atoms, 75 k-points): 15 min on 16 vCPUs (AMD EPYC).", "pydefect, finite-size charge corrections, 49 runs: 2 to 3 s each on 4 vCPUs, summing to 1.7 min.", "Our DFT code, HSE06 single point of the perfect supercell for the step to the valence-band top (48 atoms, 1 k-point): 25 s on 16 vCPUs (Intel Xeon).", "Our DFT code, HSE06 single point with band edges for the step to the valence-band top (8 atoms, 125 k-points): 32 s on 16 vCPUs (Intel Xeon).", "Its runs, timed or not, include those on the perfect crystal, and the semilocal search for the defect's structures."]}}